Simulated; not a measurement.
{"formula": "YZr2Ni9", "space_group": "P4/mmm", "property": "orbital make-up of the electronic states", "method": {"name": "r²SCAN, with Löwdin's projections of the states", "program": "our DFT code", "known_error": "In our tests on 61 crystals, our DFT code and VASP agreed within 0.05 eV on a centre and 1 point on a share nine times in ten, but another choice of orbitals often changes a share by 10 to 60% of itself, and typically moves a centre by 0.1 eV, or by 0.3 for an early metal's d and 0.7 for a metal's p."}, "notes": ["Our DFT code projects the states on free atoms' orbitals, made orthogonal by Löwdin's method, and our own script averages over energy, so counts and shares are approximate.", "A shell's centre is the mean energy of the middle 80% of its filled states, over all its element's atoms, and its marks are the means around their 10% and 90% points. Its count includes its share of the bonds, so a formally empty shell has one too.", "Energies are from the Fermi level, and states are counted down to −12 eV, or −17 for Y 4d and Zr 4d. A shell may have gaps between its marks, so its centre is a mean and needn't be a level. Weight in a distant band can pull a mark far out, and the centre too.", "Densities of states are of both spins, and are converged to about 5%, except beside narrow peaks and in dips. Those at the Fermi level are averaged over about 0.1 eV, so beside a steep edge they take in its tail.", "The rest of the states lies in shells that aren't named, such as most elements' outer s, or in no orbital, as between the atoms. Most metals' empty p shells aren't projected on, so their neighbours' counts and shares take in part of that weight.", "The d shell of Y is wide enough to take in part of the neighbours' states, so its weight in the filled states and at the Fermi level can be too high."], "caution": "The crystal's structure or ground state is in some doubt; see the notes after the results.", "values": {"filled_shells": {"Y 4d": {"electrons_per_atom": 2.6, "centre_eV": -2.63, "lower_mark_eV": -4.2, "upper_mark_eV": -0.8}, "Zr 4d": {"electrons_per_atom": 3.3, "centre_eV": -2.99, "lower_mark_eV": -4.5, "upper_mark_eV": -1.0}, "Ni 3d": {"electrons_per_atom": 8.9, "centre_eV": -1.75, "lower_mark_eV": -3.2, "upper_mark_eV": -0.6}}, "states_at_the_fermi_level_per_eV_per_atom": 0.25, "mean_states_per_eV_per_atom_in_ranges_from_the_fermi_level": {"−1.5 to 0 eV": 2.13, "−0.3 to 0 eV": 1.07, "0 to 0.3 eV": 0.11, "0 to 1.5 eV": 0.44}, "shares_at_the_fermi_level_percent": {"Ni 3d": 78, "Zr 4d": 6, "Y 4d": 2, "the rest": 14}, "states_at_the_fermi_level_per_eV_per_atom_of_its_element": {"Y 4d": 0.072, "Zr 4d": 0.093, "Ni 3d": 0.26}}, "structure": {"cell": {"a": 3.746, "c": 11.261}, "sites": [["Y", "1a", 0, 0, 0], ["Zr", "2g", 0, 0, 0.3352], ["Ni", "1c", 0.5, 0.5, 0], ["Ni", "2e", 0, 0.5, 0.5], ["Ni", "2h", 0.5, 0.5, 0.338], ["Ni", "4i", 0, 0.5, 0.1759]], "relaxed_in": "r²SCAN", "starting_structure": "a guess, made by putting other elements into a known structure and scaling its cell"}, "ground_state": {"method": "r²SCAN", "program": "our DFT code", "energy_above_hull_meV_per_atom": 75, "magnetic_order": "none"}, "notes_on_the_results": {"notes": ["Within 1.5 eV of the Fermi level the density of states, per eV and atom and averaged over about 0.1 eV, is highest (3.87) at −1.45 eV. It stays above half of that from −2.08 to −0.68 eV, which reaches beyond those 1.5 eV. Within 1.5 eV of the Fermi level it is lowest (0.036) at +0.90 eV.", "The remaining notes are on the crystal's structure and ground state.", "Another structure of this formula, one from Alexandria in space group R-3m, lies 51 meV per atom below the crystal."]}, "run_times": {"this_property": ["Our DFT code, r²SCAN single point with density of states (12 atoms, 400 k-points, 1,944-point k-mesh for the density of states): 78 s on 16 vCPUs (Intel Xeon)."]}}